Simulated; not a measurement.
{"formula": "CdZnTe2", "space_group": "P3m1", "property": "point defect", "of": {"defect": "F on Te's site", "site": ["Te", "1a", 0, 0, 0.3819]}, "method": {"name": "HSE06 supercell at one k-point, with the atoms held where r²SCAN+rVV10 left them after a search in PBEsol, and corrected for its size", "program": "VASP 6.6.1, with our DFT code for the band gap and the permittivities, and pydefect 0.10.1 for the correction"}, "notes": ["Charges from +1 to −1 were calculated, in a supercell of 48 atoms whose images lie 11.5 Å apart. There, at one mean-value k-point, away from Γ, VASP relaxed twelve defect structures with PBEsol, and then, with r²SCAN+rVV10, the best at each charge that the defect held. A relaxation stops, often at its first step in the second functional, once it is predicted to gain under 4 meV more in the first or 8 meV in the second, and that gain is counted. One that runs out of steps may have up to 50 meV left. The size correction (after Kumagai and Oba) uses a static permittivity of 10.1 to 10.5 by axis. Of two sites it is on the one that is lowest at a charge of +1, by 0.03 eV in PBEsol. Its other charges were started only there, and on another site its levels may differ.", "Only the nearest neighbours are listed, so longer bonds may be left out.", "The remaining notes are on the crystal's structure and ground state.", "The gap in r²SCAN+rVV10 is typically 20 to 30% too narrow, by our tests.", "With spin–orbit coupling a gap in r²SCAN+rVV10 is usually too narrow, so it needn't be nearer the real one than the gap without."], "values": {"host_band_gap_eV": 1.69, "stable_charges": [1, -1], "transition_levels": [{"charges": "+1/-1", "above_valence_band_eV": 1.3, "below_conduction_band_eV": 0.39}]}, "structure": {"cell": {"a": 4.434, "c": 7.355}, "sites": [["Cd", "1a", 0, 0, 0], ["Zn", "1b", "1/3", "2/3", 0.4924], ["Te", "1a", 0, 0, 0.3819], ["Te", "1b", "1/3", "2/3", 0.8508]], "relaxed_in": "r²SCAN+rVV10", "starting_structure": "a calculated one from the Alexandria database"}, "ground_state": {"method": "r²SCAN+rVV10", "program": "our DFT code", "energy_above_hull_meV_per_atom": 25, "magnetic_order": "none"}, "notes_on_the_results": {"notes": ["VASP then ran HSE06 on four of the defect's structures and on the perfect cell, with the atoms held. Those are the states that were stable in r²SCAN or might become so, and the hybrid hasn't tested any other charge. The valence-band top is the perfect cell's highest level, moved by r²SCAN's step from its k-point to the true top, and the gap of 1.7 eV is HSE06's by our DFT code. These values leave out spin–orbit coupling, which narrows the ground state's gap by 0.27 eV.", "As the Fermi level rises through the gap, the defect's charge goes from +1 to −1. (+1/−1) lies 1.30 eV above the valence-band top and 0.39 eV below the conduction-band bottom. It takes more than one electron at once (negative U), and there the charge 0 lies 0.38 eV higher by a hydrogen-like estimate.", "Counting from the valence-band top, the study from r²SCAN+rVV10's energies, in the same gap, has (+1/−1) at 1.09 eV.", "At a charge of +1, it has 1 Zn at 1.95 Å and 1 Cd at 2.26 Å, where Te had 3 Zn at 2.69 Å and 1 Cd at 2.81 Å (of which 2 Zn are now 4.09 Å away), and lies 1.1 Å off the site, and 2 Zn atoms have moved 0.7 Å away from the defect's site. At a charge of −1, it has 2 Zn at 2.07 Å and 1 Cd at 2.70 Å, where Te had 3 Zn at 2.69 Å and 1 Cd at 2.81 Å (of which 1 Zn is now 3.61 Å away), and lies 1.3 Å off the site, and one Cd atom has moved 1.3 Å towards the defect's site.", "The remaining notes are on the crystal's structure and ground state.", "Another structure of this formula, one from the Materials Project in space group I-42d, lies 22 meV per atom below the crystal."], "on_the_method": {"known_error": "Twenty donors' levels were 0.13 eV from measured ones on average, but the eight deeper than 0.1 eV were 0.3 off and the worst 1.2."}}, "run_times": {"this_property": ["Our DFT code, r²SCAN single point, 2 runs (4 atoms): 3 s (75 k-points) and 6 s (375 k-points) on 4 vCPUs (AMD EPYC).", "Our DFT code, r²SCAN single point with band energies, 2 runs (4 atoms, 75 k-points): 4 s (bands at 7 k-points) and 7 s (bands at 68 k-points) on 4 vCPUs (AMD EPYC).", "Our DFT code, HSE06 single point (4 atoms, 144 k-points): 20 s on 16 vCPUs (AMD EPYC).", "Our DFT code, r²SCAN single point with band energies (4 atoms, 196 k-points, bands at 4 k-points): 6 s on 4 vCPUs (AMD EPYC).", "Our DFT code, r²SCAN DFPT Γ-point phonons, permittivity and Born charges with their ground state (4 atoms, 240 k-points, 756-point k-mesh for the density and further k-points of its own for the field's response): 38 s on 16 vCPUs (AMD EPYC).", "pydefect, finite-size charge corrections, 16 runs: 2 to 3 s each on 4 vCPUs (AMD EPYC), summing to 35 s.", "Its runs, timed or not, include those on the perfect crystal, and the semilocal search for the defect's structures."]}}